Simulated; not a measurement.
{"material": "amorphous SiO₂/largely crystalline HfO₂ with an oxide layer of 50% Ca and 50% Sc", "family": "dipole layers between amorphous silica and largely crystalline hafnia", "design": {"dopant": "Sc", "codopant": "Ca", "share": 50}, "added_cations_1e14_per_cm2": {"Ca": 3.63, "Sc": 3.63}, "method": "Learned potentials made this structure. NEP89 quenched the two films, and PET-MAD relaxed them, and then, with every mass set to 25 u, melted the middle of the stack at 5000 K, held it at 3200 K for 4.5 ps, cooled it to 1400 K in 9 ps and then to 100 K, and relaxed it. r²SCAN at 500 eV (PAW, Γ point, dipole correction) then relaxed it for up to 12 steps, towards 0.12 eV/Å. Atoms tagged 0 stayed where the potentials put them, and those tagged 2 moved as one body. The undoped stacks' and crystalline oxides' values were calculated beforehand in the DFT code, with the same PAW files. A threshold shift is the vacuum step of a blank, which is the same stack with a layer of HfO₂, less this stack's.", "check_against_measurements": "This method missed its check: for six elements, differences between mean shifts were 0.32 V off, where 0.25 was allowed and predicting no change gives 0.44. That supports a large change's direction, and not its size. The other quantities are unchecked. No measured shift was compared for Ca. Measured with Sc alone, in other stacks: −0.05 V for a whole film of its oxide, with fixed charge taken out (Adachi et al., ECS Transactions 11(4), 157, 2007).", "limits": "There is no silicon channel, gate metal or fixed charge, and the layer was put at the interface by hand. The potentials have no explicit long-range electrostatics. PET-MAD's energies favour large dipoles more than r²SCAN's do, so it probably exaggerates differences between layers. The slab's free faces can set its gap. The melt's height is fixed by an assumed volume for each oxide, which the added thickness mostly repeats.", "note": "This is one small glass. Its step scatters from glass to glass by 0.6 to 1.2 V, depending on the layer, so only the mean of many is a prediction. A state's shares are as the DFT code divides it among the atoms, and another division would give other shares.", "zero_of_the_shifts": "The blank only adds HfO₂ to HfO₂, which should shift nothing, yet its vacuum step lies 0.26 ± 0.05 V from that of the stack with no layer, for an unknown cause. So the zero of these shifts is unsure by about that much, and those from the blank were mostly more negative than the measured ones.", "threshold_shift_of_all_cells_V": {"mean": -0.496, "standard_error": 0.076, "cells": 128, "mean_from_the_stack_with_no_layer": -0.231}, "r2SCAN": {"vacuum_step_hafnia_less_silica_eV": -0.436, "slab_gap_eV": 3.826, "highest_filled_state_shares": {"O": 0.95, "Si": 0.0, "Hf": 0.04, "Ca": 0.0, "Sc": 0.01}, "lowest_empty_state_shares": {"O": 0.3, "Si": 0.04, "Hf": 0.12, "Ca": 0.0, "Sc": 0.54}, "threshold_shift_V": -1.254, "largest_force_left_eV_per_angstrom": 0.1, "dopants": {"Ca": {"effective_coordination_number": 5.17, "oxygen_bond_angstrom": 2.353, "share_of_its_oxygens_on_Si": 0.32, "share_of_its_oxygens_on_Hf": 0.73}, "Sc": {"effective_coordination_number": 4.94, "oxygen_bond_angstrom": 2.062, "share_of_its_oxygens_on_Si": 0.57, "share_of_its_oxygens_on_Hf": 0.57}}, "Si_O_Si_bridges": 42, "oxygens_on_one_Si": 12, "O_O_bonds": 0}, "structure_from_the_learned_potentials": {"cell_angstrom": [10.5, 10.5, 29.0], "elements": "O O O O O O O O O Si O O Si Si O Si Si Si O O O O O O O Si O O O O O Si O O O O O O O O O O Si Si Si O Si O O O Si O O O Si Si O O Si Si Si O Si O Si Si O O Si O Si Si O Hf O O O O O O O Hf Hf O O O Hf Hf O Hf O O O Hf Hf O Hf O O O Hf O O O O O O Hf O O O O Hf O O Hf O Hf Hf O O O O Hf O Hf O O O O O Hf O Hf Hf O Hf Hf O Hf O Hf O O O O Ca O Ca Ca O Sc O O Sc Sc Ca O O O Sc O", "tags": "100100010010101110101101110110001101111000110010000000101110111110110000222121121221112121122211111112121211212221111122122112111222221221222122111111111111111111", "positions_angstrom": [[1.385, 0.009, 10.551], [7.977, 2.748, 7.08], [0.426, 9.484, 7.663], [1.293, 1.805, 13.904], [2.584, 2.646, 5.953], [4.185, 0.449, 6.414], [9.515, 9.741, 5.476], [1.507, 5.453, 9.997], [2.039, 4.202, 7.979], [7.746, 1.691, 8.276], [1.042, 7.967, 10.412], [6.371, 1.012, 7.819], [2.42, 0.923, 9.68], [0.568, 9.525, 6.036], [3.884, 2.101, 12.581], [5.235, 4.981, 9.92], [1.199, 6.543, 11.096], [9.56, 9.828, 8.45], [6.04, 9.767, 10.983], [1.297, 8.131, 5.539], [8.562, 6.26, 10.264], [2.372, 2.381, 10.324], [8.597, 4.931, 5.839], [10.455, 6.052, 12.01], [7.89, 2.282, 9.816], [0.61, 2.929, 12.944], [0.085, 3.268, 6.451], [2.074, 3.813, 12.41], [5.276, 6.112, 11.131], [8.351, 9.051, 7.695], [9.152, 0.88, 8.28], [5.559, 10.349, 7.072], [10.257, 2.423, 11.633], [10.109, 7.094, 14.582], [2.138, 6.81, 7.715], [3.879, 0.288, 10.028], [9.541, 9.523, 10.047], [8.363, 4.129, 11.626], [0.105, 9.648, 15.102], [9.245, 4.48, 8.423], [2.243, 1.184, 8.105], [7.773, 6.522, 7.79], [8.729, 5.709, 11.806], [4.132, 7.135, 11.654], [9.147, 3.828, 6.915], [1.614, 5.299, 5.656], [3.267, 3.058, 11.471], [8.038, 7.598, 5.453], [1.598, 0.23, 5.703], [6.657, 4.666, 9.05], [1.607, 3.85, 6.461], [4.051, 5.562, 8.973], [10.165, 6.702, 6.819], [6.602, 9.758, 5.932], [8.615, 2.555, 11.298], [1.216, 6.734, 6.38], [10.396, 4.107, 13.772], [7.8, 5.233, 15.396], [4.904, 9.503, 9.887], [2.69, 1.112, 6.536], [3.604, 8.148, 14.46], [2.582, 6.577, 12.016], [0.359, 9.319, 10.976], [3.974, 8.288, 10.521], [9.875, 8.683, 14.059], [8.066, 5.465, 8.97], [4.538, 3.745, 10.712], [7.967, 1.472, 12.274], [8.619, 6.443, 6.417], [5.19, 9.317, 8.304], [2.451, 5.576, 8.727], [8.099, 9.102, 6.083], [5.632, 3.959, 21.729], [4.163, 7.459, 23.117], [2.867, 2.212, 23.492], [3.496, 1.263, 15.444], [5.309, 9.209, 23.542], [9.454, 4.498, 17.834], [5.882, 0.092, 13.844], [8.162, 3.96, 21.539], [4.742, 5.398, 16.31], [6.749, 5.709, 22.02], [1.498, 2.212, 22.017], [5.673, 7.604, 18.471], [1.423, 5.821, 19.952], [3.006, 7.311, 18.147], [1.5, 9.211, 22.014], [0.913, 7.411, 18.945], [0.061, 2.209, 23.543], [4.197, 7.286, 19.755], [7.085, 9.435, 19.845], [2.868, 9.214, 23.489], [2.866, 5.715, 23.49], [4.163, 0.459, 23.119], [3.399, 3.696, 19.526], [7.094, 2.201, 16.084], [6.358, 4.104, 16.135], [2.136, 4.486, 15.179], [6.505, 3.954, 18.063], [5.093, 3.108, 14.866], [9.339, 6.035, 16.426], [2.913, 7.461, 21.532], [4.247, 1.941, 19.209], [5.308, 5.708, 23.542], [9.441, 2.25, 19.18], [8.117, 5.712, 23.496], [4.28, 9.538, 19.455], [5.592, 1.168, 15.486], [0.382, 3.962, 21.73], [4.409, 5.38, 19.779], [0.384, 7.461, 21.729], [0.061, 9.211, 23.542], [9.414, 7.46, 23.122], [9.55, 8.134, 19.056], [1.345, 9.171, 19.896], [1.671, 0.282, 15.591], [2.35, 4.14, 17.879], [5.684, 0.512, 19.283], [4.162, 3.958, 23.12], [8.163, 0.461, 21.538], [8.057, 7.268, 17.112], [8.119, 2.213, 23.497], [8.164, 7.46, 21.538], [7.952, 3.745, 19.304], [1.626, 2.48, 19.816], [6.75, 2.211, 22.022], [7.382, 5.704, 19.905], [2.787, 9.48, 14.092], [2.563, 9.755, 17.03], [2.912, 0.461, 21.533], [5.635, 0.461, 21.73], [9.415, 0.459, 23.121], [0.384, 0.461, 21.726], [1.498, 5.712, 22.016], [2.865, 5.718, 16.623], [5.309, 2.21, 23.547], [6.751, 9.21, 22.019], [7.623, 7.524, 19.098], [5.637, 7.46, 21.729], [9.413, 3.96, 23.124], [8.118, 9.213, 23.495], [0.471, 3.043, 18.206], [2.91, 3.961, 21.535], [0.06, 5.711, 23.544], [6.864, 2.084, 19.947], [5.589, 0.116, 17.309], [2.453, 0.407, 19.055], [7.853, 6.491, 12.814], [9.389, 10.449, 19.724], [6.847, 7.258, 14.599], [4.554, 7.767, 13.09], [7.309, 10.213, 12.569], [0.008, 9.068, 12.524], [0.922, 1.525, 17.079], [1.095, 5.688, 13.923], [3.175, 2.912, 14.393], [4.057, 10.447, 12.53], [8.293, 9.008, 13.9], [4.811, 8.296, 15.52], [0.744, 6.498, 17.096], [4.353, 8.934, 17.355], [2.603, 6.953, 14.878]]}, "structure_after_r2SCAN": {"cell_angstrom": [10.5, 10.5, 29.0], "elements": "O O O O O O O O O Si O O Si Si O Si Si Si O O O O O O O Si O O O O O Si O O O O O O O O O O Si Si Si O Si O O O Si O O O Si Si O O Si Si Si O Si O Si Si O O Si O Si Si O Hf O O O O O O O Hf Hf O O O Hf Hf O Hf O O O Hf Hf O Hf O O O Hf O O O O O O Hf O O O O Hf O O Hf O Hf Hf O O O O Hf O Hf O O O O O Hf O Hf Hf O Hf Hf O Hf O Hf O O O O Ca O Ca Ca O Sc O O Sc Sc Ca O O O Sc O", "tags": "100100010010101110101101110110001101111000110010000000101110111110110000222121121221112121122211111112121211212221111122122112111222221221222122111111111111111111", "positions_angstrom": [[1.412, 0.012, 10.495], [7.977, 2.748, 7.08], [0.426, 9.484, 7.663], [1.465, 1.841, 13.899], [2.584, 2.646, 5.953], [4.185, 0.449, 6.414], [9.515, 9.741, 5.476], [1.528, 5.443, 10.005], [2.039, 4.202, 7.979], [7.746, 1.691, 8.276], [1.057, 7.955, 10.353], [6.371, 1.012, 7.819], [2.463, 0.934, 9.677], [0.568, 9.525, 6.036], [4.004, 2.148, 12.546], [5.249, 4.99, 9.902], [1.206, 6.553, 11.08], [9.56, 9.828, 8.45], [6.09, 9.741, 10.953], [1.297, 8.131, 5.539], [8.561, 6.241, 10.273], [2.412, 2.382, 10.338], [8.597, 4.931, 5.839], [10.481, 6.049, 11.99], [7.941, 2.321, 9.808], [0.731, 2.975, 12.995], [0.085, 3.268, 6.451], [2.174, 3.866, 12.39], [5.291, 6.112, 11.109], [8.351, 9.051, 7.695], [9.152, 0.88, 8.28], [5.559, 10.349, 7.072], [10.34, 2.506, 11.692], [10.41, 7.142, 14.512], [2.138, 6.81, 7.715], [3.927, 0.308, 10.026], [9.565, 9.516, 10.049], [8.391, 4.124, 11.682], [0.306, 9.702, 15.09], [9.245, 4.48, 8.423], [2.243, 1.184, 8.105], [7.773, 6.522, 7.79], [8.763, 5.715, 11.826], [4.168, 7.164, 11.61], [9.147, 3.828, 6.915], [1.614, 5.299, 5.656], [3.328, 3.078, 11.453], [8.038, 7.598, 5.453], [1.598, 0.23, 5.703], [6.657, 4.666, 9.05], [1.607, 3.85, 6.461], [4.051, 5.562, 8.973], [10.165, 6.702, 6.819], [6.602, 9.758, 5.932], [8.696, 2.566, 11.304], [1.216, 6.734, 6.38], [10.603, 4.174, 13.862], [8.17, 5.238, 15.329], [4.929, 9.505, 9.883], [2.69, 1.112, 6.536], [3.811, 8.209, 14.392], [2.608, 6.617, 11.996], [0.418, 9.32, 10.938], [3.98, 8.283, 10.454], [10.083, 8.723, 14.055], [8.066, 5.465, 8.97], [4.583, 3.733, 10.659], [8.105, 1.382, 12.195], [8.619, 6.443, 6.417], [5.19, 9.317, 8.304], [2.451, 5.576, 8.727], [8.099, 9.102, 6.083], [6.096, 4.015, 21.607], [4.627, 7.516, 22.995], [3.331, 2.268, 23.37], [3.764, 1.219, 15.336], [5.773, 9.265, 23.42], [9.847, 4.541, 17.748], [6.096, 0.083, 13.76], [8.626, 4.017, 21.417], [5.164, 5.529, 16.117], [7.213, 5.765, 21.898], [1.962, 2.268, 21.895], [6.098, 7.684, 18.335], [1.861, 5.86, 19.819], [3.435, 7.355, 18.04], [1.964, 9.267, 21.892], [1.337, 7.467, 18.836], [0.524, 2.265, 23.421], [4.649, 7.336, 19.646], [7.523, 9.493, 19.712], [3.332, 9.27, 23.367], [3.33, 5.771, 23.369], [4.626, 0.515, 22.997], [3.855, 3.754, 19.413], [7.459, 2.213, 15.838], [6.72, 4.102, 16.004], [2.45, 4.54, 15.113], [6.896, 3.955, 17.925], [5.317, 3.119, 14.86], [9.725, 6.051, 16.309], [3.377, 7.517, 21.41], [4.683, 1.995, 19.119], [5.771, 5.764, 23.42], [9.89, 2.338, 19.118], [8.581, 5.768, 23.374], [4.696, 9.59, 19.351], [5.893, 1.195, 15.387], [0.846, 4.018, 21.608], [4.859, 5.438, 19.675], [0.848, 7.518, 21.607], [0.525, 9.267, 23.42], [9.877, 7.517, 23.0], [9.972, 8.198, 18.916], [1.784, 9.221, 19.782], [1.929, 0.279, 15.561], [2.826, 4.169, 17.75], [6.11, 0.56, 19.194], [4.625, 4.014, 22.998], [8.627, 0.517, 21.416], [8.456, 7.31, 16.976], [8.583, 2.269, 23.375], [8.628, 7.516, 21.416], [8.366, 3.809, 19.178], [2.076, 2.558, 19.711], [7.214, 2.267, 21.9], [7.81, 5.763, 19.764], [2.942, 9.509, 14.042], [2.85, 9.761, 16.977], [3.376, 0.517, 21.411], [6.098, 0.517, 21.608], [9.879, 0.515, 22.999], [0.848, 0.517, 21.604], [1.962, 5.768, 21.894], [3.275, 5.775, 16.527], [5.773, 2.266, 23.425], [7.214, 9.266, 21.897], [8.048, 7.589, 18.97], [6.1, 7.516, 21.607], [9.876, 4.016, 23.002], [8.582, 9.269, 23.373], [0.898, 3.13, 18.131], [3.374, 4.017, 21.414], [0.524, 5.767, 23.422], [7.316, 2.121, 19.818], [5.936, 0.189, 17.21], [2.865, 0.48, 18.975], [7.895, 6.528, 12.82], [9.833, 10.532, 19.584], [7.078, 7.252, 14.749], [4.658, 7.842, 12.984], [7.485, 10.103, 12.5], [0.155, 9.1, 12.5], [1.286, 1.574, 17.04], [1.406, 5.698, 13.851], [3.404, 2.908, 14.388], [4.243, 10.511, 12.532], [8.492, 9.001, 13.917], [5.043, 8.389, 15.413], [1.134, 6.512, 17.014], [4.697, 9.009, 17.282], [2.87, 6.98, 14.818]]}, "run_times": ["melt and quench of 2 cells with the learned potential PET-MAD, 64 runs (162 atoms): 2,606 to 8,072 s each on 4 vCPUs (AMD EPYC, Intel Xeon).", "r²SCAN relaxation, 128 runs (162 atoms): 84 to 991 s each on 16 vCPUs (AMD EPYC, Intel Xeon).", "HSE06 single point, 4 runs (162 atoms): 425 to 813 s each on 16 vCPUs (AMD EPYC, Intel Xeon)."]}